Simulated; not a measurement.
{"formula": "MgCrSi2O6", "space_group": "C2/c", "property": "band gap", "method": {"name": "HSE06, without phonons or spin–orbit coupling", "program": "dft", "known_error": "In our tests on 44 magnetic insulators of 3d metals, HSE06 missed the measured gap, mostly an edge of absorption, by 0.7 eV on average, and was usually too wide."}, "notes": ["Excitations within a partly filled d shell can absorb light far below this gap.", "Coordinates of k are in the reciprocal axes of the conventional cell.", "The remaining notes are on the crystal's structure and ground state.", "r²SCAN+U can choose the wrong magnetic order, or give one to a crystal that really has none."], "caution": "The crystal's structure or ground state is in some doubt; see the notes after the results.", "structure": {"cell": {"a": 9.803, "b": 8.918, "c": 5.321, "beta": 110.48}, "sites": [["Mg", "4e", 0, 0.0953, 0.25], ["Cr", "4e", 0, 0.7335, 0.25], ["Si", "8f", 0.2041, 0.4109, 0.2281], ["O", "8f", 0.1201, 0.0866, 0.6525], ["O", "8f", 0.125, 0.2513, 0.1462], ["O", "8f", 0.144, 0.5043, 0.9426]], "relaxed_in": "r²SCAN+U (U = 1 eV on Cr)", "starting_structure": "a calculated one from the Alexandria database"}, "values": {"band_gap_eV": 3.62, "gap_type": "indirect", "valence_top_at": "zone-boundary point k = (0, 0, 0.5)", "conduction_bottom_at": "Γ", "least_direct_gap_eV": 3.68, "least_direct_gap_at": "Γ", "sizes_of_the_largest_moments_within_atomic_spheres_μB": {"Cr": 3.17}}, "ground_state": {"method": "r²SCAN+U", "program": "dft", "energy_above_hull_meV_per_atom": 43, "band_gap_eV": 2.05, "magnetic_order": "antiferromagnetic"}, "notes_on_the_results": {"notes": ["The remaining notes are on the crystal's structure and ground state.", "Another structure of this formula, one from the Materials Project in space group Pbca, lies 5 meV per atom below the crystal.", "The lowest calculated mixture of competing phases rests on the fitted energy of Cr, with which that metal's compounds are usually off by 0.1 eV for each of its atoms, and seldom by over 0.3. Alloys and other metal-rich compounds of Cr are left out in r²SCAN+U, and one of them might lower the mixture."]}, "run_times": {"this_property": ["HSE06 single point with band energies (20 atoms, 36 k-points, bands at 4 k-points, spin-polarised): 47 s on 16 vCPUs (AMD EPYC)."]}}